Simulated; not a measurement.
{"formula": "Fe7PtN2", "space_group": "Fm-3m", "property": "magnetic moments under pressure", "method": {"name": "r²SCAN, from cells of slightly less and more volume with the shape and atoms relaxed, at 0 K", "program": "dft", "known_error": "In our tests of r²SCAN on three strongly magnetic metals, the net moment's fall with pressure was within 12% of the measured one in two of them, but three times too small in YFe₂, and in 29 crystals whose d ln m/d ln V was 1 or more, another meta-GGA found no magnetic order in half, and typically differed by a factor of two in the rest."}, "notes": ["The values leave out spin–orbit coupling.", "The remaining notes are on the crystal's structure and ground state.", "r²SCAN can give a metal moments that are too large, or that the real one lacks, and can choose the wrong order."], "values": {"log_moment_slope_with_log_volume": 0.47, "hydrostatic_bulk_modulus_GPa": 212}, "structure": {"cell": {"a": 7.642}, "sites": [["Fe", "4a", 0, 0, 0], ["Fe", "24d", 0, 0.25, 0.25], ["Pt", "4b", 0.5, 0.5, 0.5], ["N", "8c", 0.25, 0.25, 0.25]], "relaxed_in": "r²SCAN", "starting_structure": "a calculated one, made by putting other elements into a structure from the Materials Project or the Crystallography Open Database and relaxing it with the learned potential PET-OMat"}, "ground_state": {"method": "r²SCAN", "program": "dft", "energy_above_hull_meV_per_atom": 11, "magnetic_order": "ferromagnetic"}, "notes_on_the_results": {"notes": ["With 2% less and more volume (steps of 0.02 in ln V), and the shape and atoms relaxed, in the same magnetic order, the pressure changes by +4.50 and −4.00 GPa, which is a bulk modulus of 212 GPa.", "The integral of the spin density's size, which is 2.11 μB per atom, changes by −0.88% when squeezed and by +0.99% when stretched, so d ln m/d ln V is 0.47. The net moment changes by −0.128 and +0.145 μB per formula unit."]}, "run_times": {"this_property": ["r²SCAN relaxation in a fixed cell, 3 runs (10 atoms, 9×9×9 k-mesh, spin-polarised, 1 step): 7 to 11 s each on 16 vCPUs (AMD EPYC), summing to 27 s."]}}